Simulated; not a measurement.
{"formula": "AuAsTe", "space_group": "Cm", "property": "optical response and colour of a metal", "method": {"name": "r²SCAN+rVV10", "program": "dft", "known_error": "In our tests on 21 metals, its reflectance near 633 nm missed the measured one by 4 percentage points in the median, but by 19 to 28 in copper, TiN and AuAl₂, and in an earlier test by 38 in VN."}, "notes": ["The spectrum is that of independent particles, without local fields or spin–orbit coupling. The free electrons' damping isn't calculated, but taken as 0.1 eV. The transitions between bands are smeared by 0.1 eV, and their lifetimes, which would smooth peaks and dips, are left out.", "A reflectance is a flat surface's at normal incidence, and the colour is that of its mirror reflection in daylight. They and ε are means over polarisations. The film is free-standing and has that mean ε, and the sunlight is AM1.5G. The sphere is far smaller than the wavelength, and a value for a range is a mean over photon energy.", "r²SCAN+rVV10 puts the filled d bands of Au too high, so any transitions from them begin too low, in a true metal by some tenths of an eV. Local fields would change ε most for light polarised perpendicular to its layers.", "The lowest plasmon is taken as the first energy at which ε₁ rises through zero with an ε₂ under 2, or under 5 if that zero is sharp. The strongest peak of energy loss can lie far higher. Over 8 eV ε₁ often grazes zero, so the plasmon can be many eV wide, and another zero could have counted. Its energy hasn't been tested against measurement."], "structure": {"cell": {"a": 7.924, "b": 6.164, "c": 6.311, "beta": 107.96}, "sites": [["Au", "4b", 0, 0.2493, 0], ["As", "4b", 0.1866, 0.2993, 0.7375], ["Te", "4b", 0.3256, 0.2548, 0.3121]], "relaxed_in": "r²SCAN+rVV10", "starting_structure": "a calculated one from the Alexandria database"}, "values": {"unscreened_plasma_energy_of_free_electrons_eV": 5.4, "least_unscreened_plasma_energy_over_polarisations_eV": 4.22, "polarisation_of_plasmon_and_onset": "in the direction in which the crystal conducts best", "lowest_plasmon_eV": 12.23, "interband_onset_eV": null, "reflectance_percent": {"450 nm": 55, "550 nm": 55, "633 nm": 61, "650 nm": 62}, "permittivity_at_633_nm": {"ε1": -8.9, "ε2": 18}, "interband_ε2": {"0.5 eV": 79, "0.75 eV": 45, "1 eV": 42, "1.25 eV": 32, "1.5 eV": 24, "2 eV": 17, "3 eV": 13, "5 eV": 5.8}, "plasmonic_quality_−ε1/ε2_at_633_nm": 0.49, "colour_CIELAB": {"L*": 80, "a*": 3, "b*": 1, "C*": 3}, "sunlight_absorbed_by_an_opaque_piece_percent": 33, "daylight_through_a_10_nm_film_percent": 26, "width_of_hyperbolic_range_eV": 0.0, "absorption_of_a_small_sphere_in_water_um2_per_um3": {"400 to 700 nm": 17, "700 to 1350 nm": 4.4}, "mean_interband_ε2_from_800_to_2500_nm": 41}, "ground_state": {"method": "r²SCAN+rVV10", "program": "dft", "energy_above_hull_meV_per_atom": 63, "magnetic_order": "none"}, "notes_on_the_results": {"notes": ["The free electrons' plasma energy is 5.40 eV (6.2 along b, 5.6 at 32° from a and 4.2 at 50° from c). The plasmon is given for light polarised in the direction in which the crystal conducts best. That polarisation's ε₁ first rises through zero at 2.17 eV, but with an ε₂ of 8.8 that is too damped to count as a plasmon. The lowest zero that is sharp, or has little loss, is the plasmon at 12.23 eV.", "For light polarised in the direction in which the crystal conducts best, the ε₂ of the transitions between bands is already over 1 at 0.3 eV, the lowest energy that is looked at, so no onset is given. A clear window, in which it stays under 1 just above the plasmon, is looked for only where the plasmon lies under 5 eV.", "At 633 nm, by axis, ε is −14 + 24i at 29° from c, −9.3 + 23i at 47° from a and −3.6 + 7.8i along b. Depending on the polarisation, the reflectance runs from 50 to 69%, a contrast of 19 points.", "The absorption of a small sphere of it in water has no strong, clear peak between 0.5 and 5 eV, but rises to 89 μm² per μm³ by 5 eV. The sphere's plasmon needs ε₁ near −3.5 and a small ε₂.", "From 2.18 eV to 3.00 eV, ε₁ is negative for one polarisation and positive for another, and that is the widest of several such stretches. But to count as hyperbolic it has to be larger in size than ε₂ in both, and no such range is 0.05 eV wide. Within that stretch it comes nearest at 2.60 eV, where ε is −10 + 16i nearly perpendicular to the ab plane and 3.1 + 11i along b."]}, "run_times": {"this_property": ["r²SCAN+rVV10 single point with independent-particle optics (6 atoms, 432 k-points, 216-point k-mesh for the optics, 93 bands, k·p interpolation between the k-points): 2.6 min on 4 vCPUs (Intel Xeon)."]}}